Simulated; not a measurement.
{"formula": "VNi12Al3", "space_group": "P4/mmm", "property": "relaxed structure and formation energy", "method": {"name": "r²SCAN", "program": "dft", "known_error": "On magnetic metals in our tests, it missed measured formation enthalpies by 0.08 eV per atom and volumes by 2% on average. Its competing phases and elements may have used any of our builds. Put on one zero, their energies agreed within 0.13 meV per atom in nine of ten, but about one magnetic run in fifty ended in another state."}, "notes": ["A learned potential took the relaxation's first steps, and DFT finished it. No distortion of lower symmetry was looked for, except any that an order of spins or orbitals brings, so the crystal may be unstable against one.", "The hull is built from a list of measured and predicted phases of these elements, in the same method. Most of those were relaxed by a learned potential and then loosely by DFT, which in a few left the potential's cell as it was.", "In our tests the cohesive energies of 22 transition metals missed by 0.4 eV per atom on average, and a compound carries its elements' errors in proportion.", "The states at the Fermi level are averaged over about 0.1 eV.", "A label such as Ni1 counts that element's sites, in the structure's order.", "The formation energy is relative to bcc V, ferromagnetic fcc Ni and fcc Al.", "Our list of phases has no other structure of this formula, so none was compared."], "caution": "Some of these results are doubtful; see the notes after them.", "values": {"formation_energy_eV_per_atom": -0.389, "energy_above_hull_meV_per_atom": 1, "cohesive_energy_eV_per_atom": 4.84, "band_gap_eV": 0.0, "states_at_fermi_level_per_eV_per_atom": 0.52, "unenhanced_sommerfeld_coefficient_mJ_per_K2_per_mol_of_atoms": 1.22, "density_g_per_cm3": 7.95, "volume_Å3_per_atom": 10.91, "magnetic_order": "ferromagnetic", "kind_of_order_is_decided_in_this_method": false, "net_moment_μB_per_formula_unit": 1.8, "dimensions_of_bonding": 3, "is_polar": false, "nearest_neighbours_Å": {"Ni–Ni": 2.46, "V–Ni": 2.46, "Ni–Al": 2.48}, "neighbours": {"V": "12 Ni (8 at 2.46 and 4 at 2.49 Å) [cuboctahedron]", "Ni1": "8 Ni at 2.46 Å and 4 V at 2.49 Å [cuboctahedron]", "Ni2, Ni3 and Ni5": "8 Ni at 2.49 to 2.50 Å and 4 Al at 2.48 to 2.49 Å [cuboctahedron]", "Ni4": "2 V at 2.46 Å, 8 Ni (2 at 2.46, 4 at 2.49 and 2 at 2.50 Å) and 2 Al at 2.53 Å [cuboctahedron]", "Al1 and Al2": "12 Ni at 2.48 to 2.53 Å [cuboctahedron]"}, "shortest_distances_of_other_pairs_Å": {"Al–Al": 3.5, "V–V": 3.52, "V–Al": 3.53}, "lowest_mixture_of_other_formulas": [{"formula": "VNi9Al2", "space_group": "P4/mmm", "share_of_atoms": 0.75, "formation_energy_eV_per_atom": -0.377, "structure_is_from": "the Materials Project"}, {"formula": "Ni3Al", "space_group": "Pm-3m", "share_of_atoms": 0.25, "formation_energy_eV_per_atom": -0.424, "structure_is_from": "the Materials Project"}], "energy_above_that_mixture_meV_per_atom": 1}, "structure": {"cell": {"a": 3.524, "c": 14.059}, "sites": [["V", "1a", 0, 0, 0], ["Ni", "1c", 0.5, 0.5, 0], ["Ni", "1d", 0.5, 0.5, 0.5], ["Ni", "2h", 0.5, 0.5, 0.2487], ["Ni", "4i", 0, 0.5, 0.1221], ["Ni", "4i", 0, 0.5, 0.3749], ["Al", "1b", 0, 0, 0.5], ["Al", "2g", 0, 0, 0.251]], "relaxed_in": "r²SCAN", "before_relaxation": {"source": "a calculated one from the Alexandria database", "space_group": "P4/mmm", "cell": {"a": 3.563, "c": 14.211}, "sites": [["V", "1a", 0, 0, 0], ["Ni", "1c", 0.5, 0.5, 0], ["Ni", "1d", 0.5, 0.5, 0.5], ["Ni", "2h", 0.5, 0.5, 0.2488], ["Ni", "4i", 0, 0.5, 0.1222], ["Ni", "4i", 0, 0.5, 0.3749], ["Al", "1b", 0, 0, 0.5], ["Al", "2g", 0, 0, 0.2516]]}}, "notes_on_the_results": {"notes": ["The relaxed crystal is itself among the listed phases, one from Alexandria.", "The magnetic order is undecided, since the lowest states are too close to rank with confidence. DFT often gives a metal weak moments that the real one lacks, so this one's may not be real."]}, "run_times": {"relaxation_and_ground_state": ["The learned potential PET-OMat, first guess at the structure, which DFT may not use (16 atoms): 9 s on 4 vCPUs (AMD EPYC).", "r²SCAN single point, 16 runs (16 atoms): from 11 s (196 k-points, light settings) to 55 s (196 k-points, spin-polarised, light settings) on 4 vCPUs (AMD EPYC), summing to 8.5 min.", "r²SCAN single point, 20 runs (spin-polarised): from 7 s (16 atoms, 196 k-points, light settings) to 1.7 min (32 atoms, 784 k-points) on 16 vCPUs (AMD EPYC), summing to 8.7 min.", "r²SCAN relaxation (16 atoms, 256 k-points, spin-polarised, 5 steps): 20 s on 16 vCPUs (AMD EPYC).", "r²SCAN single point, 9 runs (32 atoms, spin-polarised, light settings): from 85 s to 6.1 min (both of those: 100 k-points) on 16 vCPUs (AMD EPYC), summing to 31 min.", "r²SCAN single point with band energies (16 atoms, 1,568 k-points, bands at 141 k-points, spin-polarised): 58 s on 16 vCPUs (AMD EPYC).", "Together these used 12 vCPU-hours."]}}